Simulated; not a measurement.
{"formula": "Ba2RhGa2", "space_group": "C2/m", "property": "Bader charges", "method": {"name": "r²SCAN, with Bader's analysis of the density", "program": "our DFT code", "known_error": "In our tests on over 100 crystals, our DFT code's and VASP's mean charges of an element differed by 0.01 e in the median, and by about 0.3 e at most, in perchlorates, where our DFT code's match a calculation with all the electrons."}, "notes": ["Sites are numbered by element in the order of the structure's list, and are given only where an element's atoms differ by 0.05 e or more.", "A Bader charge is not an oxidation state: in a salt it's usually smaller, and in an alloy it also counts how the atoms share the space.", "Our own script averages the atoms' charges, and gives any maximum of the density on a bond between two like atoms of a non-metal or metalloid to those atoms.", "Electrons between the atoms, as in an electride, count as an atom's unless the density has a maximum there."], "structure": {"cell": {"a": 12.779, "b": 4.343, "c": 11.741, "beta": 117.88}, "sites": [["Ba", "4i", 0.0079, 0, 0.1586], ["Ba", "4i", 0.1916, 0, 0.6179], ["Rh", "4i", 0.3025, 0, 0.1637], ["Ga", "4i", 0.2935, 0, 0.9427], ["Ga", "4i", 0.4986, 0, 0.6246]], "relaxed_in": "r²SCAN", "starting_structure": "a calculated one from the Alexandria database"}, "values": {"mean_charges_e": {"Ba": 1.1, "Rh": -1.19, "Ga": -0.5}, "charges_of_unlike_sites_e": {"Ba1": 1.13, "Ba2": 1.07, "Ga1": -0.12, "Ga2": -0.89}, "mean_basin_volumes_Å3": {"Ba": 30.6, "Rh": 26.9, "Ga": 28.0}}, "ground_state": {"method": "r²SCAN", "program": "our DFT code", "energy_above_hull_meV_per_atom": 84, "magnetic_order": "none"}, "run_times": {"this_property": ["Our DFT code, r²SCAN single point with Bader charges (10 atoms, 384 k-points): 21 s on 16 vCPUs (AMD EPYC)."]}}